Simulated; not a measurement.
{"formula": "Sc2AgSn4", "space_group": "I4/mmm", "property": "relaxed structure and formation energy", "method": {"name": "r²SCAN", "program": "dft", "known_error": "On alloys and other crystals with few anions or none in our tests, it missed measured formation enthalpies by 0.05 eV per atom and volumes by 1.5% on average. Its competing phases and elements may have used any of our builds. Put on one zero, their energies agreed within 0.13 meV per atom in nine of ten, but about one magnetic run in fifty ended in another state."}, "notes": ["A learned potential took the relaxation's first steps, and DFT finished it. No distortion of lower symmetry was looked for, except any that an order of spins or orbitals brings, so the crystal may be unstable against one.", "The values with spin–orbit coupling rest on a further run, with no atom moved. All the others leave it out.", "The hull is built from a list of measured and predicted phases of these elements, in the same method. Most of those were relaxed by a learned potential and then loosely by DFT, which in a few left the potential's cell as it was.", "In our tests the cohesive energies of 22 transition metals missed by 0.4 eV per atom on average, and a compound carries its elements' errors in proportion.", "The states at the Fermi level are averaged over about 0.1 eV.", "The formation energy is relative to hcp Sc (ferromagnetic in r²SCAN, unlike the real metal; the moments lower that metal by about 40 meV per Sc atom), fcc Ag and grey Sn.", "Our list of phases has no other structure of this formula, so none was compared.", "r²SCAN puts grey tin, the reference for Sn, about 0.1 eV per atom too far below white tin, the metal (against the real difference in Mehl et al., arXiv:2010.07168). So a metal's formation energy can be about 0.1 eV too high for each Sn atom, as our fit to measured intermetallics also finds, with a wide scatter. That changes its energy above the hull only where elemental Sn is a competing phase."], "structure": {"cell": {"a": 6.256, "c": 8.556}, "sites": [["Sc", "4c", 0, 0.5, 0], ["Ag", "2a", 0, 0, 0], ["Sn", "8f", 0.25, 0.25, 0.25]], "relaxed_in": "r²SCAN", "before_relaxation": {"source": "a calculated one from the Alexandria database", "space_group": "I4/mmm", "cell": {"a": 6.317, "c": 8.521}, "sites": [["Sc", "4c", 0, 0.5, 0], ["Ag", "2a", 0, 0, 0], ["Sn", "8f", 0.25, 0.25, 0.25]]}}, "values": {"formation_energy_eV_per_atom": -0.334, "energy_above_hull_meV_per_atom": 83, "cohesive_energy_eV_per_atom": 3.76, "band_gap_eV": 0.0, "states_at_fermi_level_per_eV_per_atom": 0.44, "unenhanced_sommerfeld_coefficient_mJ_per_K2_per_mol_of_atoms": 1.03, "density_g_per_cm3": 6.67, "volume_Å3_per_atom": 23.92, "magnetic_order": "none", "formation_energy_with_spin_orbit_eV_per_atom": -0.334, "band_gap_with_spin_orbit_eV": 0.0, "states_at_fermi_level_with_spin_orbit_per_eV_per_atom": 0.44, "dimensions_of_bonding": 3, "is_polar": false, "nearest_neighbours_Å": {"Ag–Sn": 3.08, "Sc–Sn": 3.08}, "neighbours": {"Sc": "8 Sn at 3.08 Å and 2 Ag at 3.13 Å", "Ag": "8 Sn at 3.08 Å and 4 Sc at 3.13 Å [cuboctahedron]", "Sn": "2 Ag at 3.08 Å, 4 Sc at 3.08 Å and 4 Sn at 3.13 Å"}, "lowest_mixture_of_other_formulas": [{"formula": "ScSn2", "space_group": "I4_1/amd", "share_of_atoms": 0.429, "formation_energy_eV_per_atom": -0.473, "structure_is_from": "the Materials Project"}, {"formula": "ScAgSn", "space_group": "P6_3mc", "share_of_atoms": 0.429, "formation_energy_eV_per_atom": -0.499, "structure_is_by_analogy": true}, {"formula": "Sn", "share_of_atoms": 0.143}], "energy_above_that_mixture_meV_per_atom": 83}, "notes_on_the_results": {"notes": ["The ScAgSn in the mixture lies 9 meV per atom below a measured form, which is in space group Ima2 (COD 4307155).", "No lower state came from starting with parallel spins."]}, "run_times": {"relaxation_and_ground_state": ["The learned potential PET-MAD, first guess at the structure, which DFT may not use (7 atoms): 12 s on 4 vCPUs (AMD EPYC).", "r²SCAN single point, 5 runs (7 atoms): from 5 s (192 k-points, light settings) to 12 s (8×8×8 k-mesh) on 4 vCPUs (AMD EPYC), summing to 45 s.", "r²SCAN relaxation (7 atoms, 6×6×6 k-mesh, 5 steps): 10 s on 4 vCPUs (AMD EPYC).", "r²SCAN relaxation (7 atoms, 8×8×8 k-mesh, 5 steps): 6 s on 16 vCPUs (AMD EPYC).", "r²SCAN single point with band energies (7 atoms, 7×7×7 k-mesh, bands at 145 k-points): 21 s on 4 vCPUs (AMD EPYC).", "r²SCAN single point with density of states (7 atoms, 5×5×5 k-mesh, 10×10×10 k-mesh for the density of states): 14 s on 4 vCPUs (AMD EPYC).", "r²SCAN+SOC single point with density of states (7 atoms, 5×5×5 k-mesh, 10×10×10 k-mesh for the density of states): 13 s on 16 vCPUs (AMD EPYC).", "Together these used 12 vCPU-minutes."]}}